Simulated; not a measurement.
{"formula": "CsSbSe2", "space_group": "P2_1/c", "property": "the gap and the moments in a hybrid functional", "method": {"name": "a hybrid functional, starting from the crystal as relaxed in r²SCAN+rVV10", "program": "dft", "settings": {"hybrid": "PBE0"}, "run_in": "PBE0", "as_run": ["The DFT code calculated the crystal as relaxed in r²SCAN+rVV10, with no atom moved, in PBE0, which has 25% exact exchange at every range, with the rest of exchange and correlation from PBE."], "in_general": "Bands and any moments are made self-consistent in the hybrid from the ground state's magnetic order, with atoms held and without spin–orbit coupling. The less a crystal screens, the more exact exchange it needs. In our tests against 125 nonmagnetic solids' measured gaps, HSE06 was mostly nearer where PBE0 gave under 5 eV, which averaged 0.5 too wide. PBE0 was nearer above. Beyond 6.5 eV both fell short. The DFT code gives the levels and the moments, and our own scripts find the band edges among them."}, "notes": ["The DFT code calculated the crystal as relaxed in r²SCAN+rVV10, with no atom moved, in PBE0, which has 25% exact exchange at every range, with the rest of exchange and correlation from PBE."], "values": {"band_gap_by_PBE0_in_eV": 2.55}, "structure": {"cell": {"a": 7.569, "b": 10.193, "c": 7.477, "beta": 102.74}, "sites": [["Cs", "4e", 0.1655, 0.5614, 0.2881], ["Sb", "4e", 0.4096, 0.1692, 0.369], ["Se", "4e", 0.1725, 0.2477, 0.5453], ["Se", "4e", 0.3233, 0.5699, 0.7964]], "relaxed_in": "r²SCAN+rVV10", "starting_structure": "a measured one from the Crystallography Open Database"}, "notes_on_the_results": {"notes": ["Band gap (PBE0): 2.55 eV, indirect, from a point near k = (0.01, 0, 0.37) to the zone-boundary point k = (0.5, 0, 0). The least direct gap is 2.83 eV, at the zone-boundary point k = (0.5, 0, 0). r²SCAN+rVV10's own gap is 1.54 eV, and its least direct gap is 1.79 eV. Here k is in the reciprocal axes of the conventional cell."]}, "run_times": {"this_calculation": ["PBE0 single point with band energies (16 atoms, 20 k-points, bands at 7 k-points): 1.8 min on 32 vCPUs (Intel Xeon)."]}}